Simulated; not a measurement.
{"formula": "SrRh2As2", "space_group": "I4/mmm", "property": "Raman spectrum", "method": {"name": "harmonic modes at Γ, from force constants by perturbation theory in r²SCAN", "program": "The DFT code, with our own scripts for the modes and their symmetries", "known_error": "In our tests on 8 metals, half of 23 measured Raman lines were met within 2.1%, but three were 13 to 15% off."}, "notes": ["Only a few kinds of bond are examined in naming a mode's motion, so it may also stretch others.", "The lines' areas aren't calculated.", "The k-points can move a metal's low modes far: in our tests a denser mesh raised one by half in one metal, and made a large imaginary one real in another.", "The remaining notes are on the crystal's structure and ground state.", "A real form can lie above another if it is made at high pressure or temperature. DFT can also misrank two forms, as r²SCAN puts rutile above anatase, and hcp Co above bcc."], "caution": "Some of these results are doubtful; see the notes after them.", "values": {"lines_allowed_by_symmetry": 4, "strongest_line_cm-1": null, "strongest_line_percent_of_area": null, "strongest_line_efficiency_1e-9_per_cm_per_sr": null, "total_efficiency_1e-9_per_cm_per_sr": null, "lines": [{"frequency_cm-1": 130, "symmetry": "Eg", "kinetic_energy_and_motion": "As 73%, Rh 27%"}, {"frequency_cm-1": 144, "symmetry": "B1g", "kinetic_energy_and_motion": "Rh 100%"}, {"frequency_cm-1": 232, "symmetry": "A1g", "kinetic_energy_and_motion": "As 100%"}, {"frequency_cm-1": 242, "symmetry": "Eg", "kinetic_energy_and_motion": "Rh 73%, As 27%; stretches Rh–As"}], "optical_modes_by_where_symmetry_allows_them": {"Raman": "A1g + B1g + 2Eg", "infrared": "2A2u + 2Eu"}}, "structure": {"cell": {"a": 4.044, "c": 12.202}, "sites": [["Sr", "2a", 0, 0, 0], ["Rh", "4d", 0, 0.5, 0.25], ["As", "4e", 0, 0, 0.3629]], "relaxed_in": "r²SCAN", "starting_structure": "a calculated one from the Materials Project"}, "ground_state": {"method": "r²SCAN", "program": "dft", "energy_above_hull_meV_per_atom": 8, "magnetic_order": "none"}, "notes_on_the_results": {"notes": ["In r²SCAN the crystal has no gap, so any laser would be in resonance.", "A separate calculation of its harmonic spectrum, by frozen waves, found no imaginary mode at its own wavevectors.", "The remaining notes are on the crystal's structure and ground state.", "The crystal lies 8 meV per atom above another structure of this formula, one from our own calculations in space group P2_1/c."]}, "run_times": {"this_property": ["r²SCAN DFPT Γ-point phonons with their ground state (5 atoms, 864 k-points): 2.5 min on 16 vCPUs (AMD EPYC)."]}}